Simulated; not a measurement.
{"formula": "Cu2InAlSe4", "space_group": "I-42m", "property": "Seebeck coefficient against doping and temperature", "of": {"carriers": "electrons"}, "method": {"name": "Boltzmann equation at a constant relaxation time, on HSE06's bands with spin–orbit coupling, as our own script fitted them to its levels and r²SCAN's", "program": "The DFT code and BoltzTraP2 26.3.1", "known_error": "In our tests on 16 doped crystals with gaps under 1 eV in r²SCAN, it missed 66 measured coefficients by 20 μV/K in the median, and nine in ten by under 70."}, "notes": ["BoltzTraP2 interpolated the bands from 146 k-points that symmetry leaves distinct, and misses further points near the edges by about 1 meV.", "Each mass is that of one parabolic band with as many electrons and the same conductivity or Seebeck coefficient.", "The values without an axis are for grains of all orientations side by side.", "While one sign of carrier conducts, the coefficient depends on how the relaxation time changes with energy, and not on its length. The second set of values has scattering in proportion to the density of states, which in doped crystals missed measurements by more, nearly always falling short, and sometimes had the wrong sign.", "Doping only moves the Fermi level in the static crystal's bands, which is crude at 10²¹ per cm³. Phonon drag and polarons are left out, and whether the crystal can be so doped or so heated isn't calculated.", "The remaining notes are on the crystal's structure and ground state.", "r²SCAN puts Cu's and Ag's filled d levels too high, so such a compound's gap is typically 0.6 to 1.1 eV too narrow, and can close."], "caution": "Some of these results are doubtful; see the notes after them.", "structure": {"cell": {"a": 5.694, "c": 11.354}, "sites": [["Cu", "4d", 0, 0.5, 0.25], ["In", "2a", 0, 0, 0], ["Al", "2b", 0, 0, 0.5], ["Se", "8i", 0.2341, 0.2341, 0.3673]], "relaxed_in": "r²SCAN", "starting_structure": "a calculated one from the Alexandria database"}, "values": {"net_doping_per_cm3": [1e+18, 1e+19, 1e+20, 1e+21], "seebeck_coefficient_microvolt_per_K": {"300 K": [-242, -88, -26, null], "600 K": [-334, -155, -58, null], "900 K": [-395, -209, -94, null]}, "seebeck_coefficient_with_scattering_by_density_of_states_microvolt_per_K": {"300 K": [-190, -50, 0, null], "600 K": [-274, -101, 1, null], "900 K": [-326, -142, -8, null]}, "seebeck_coefficient_by_axis_microvolt_per_K": {"a": {"300 K": [-242, -88, -27, null], "600 K": [-335, -157, -61, null], "900 K": [-397, -212, -100, null]}, "c": {"300 K": [-240, -86, -23, null], "600 K": [-331, -152, -51, null], "900 K": [-389, -203, -80, null]}}, "conductivity_over_relaxation_time_1e18_per_ohm_m_s": {"300 K": [0.19, 1.7, 11, null], "600 K": [0.17, 1.6, 11, null], "900 K": [0.16, 1.5, 11, null]}, "conductivity_over_relaxation_time_by_axis_1e18_per_ohm_m_s": {"a": {"300 K": [0.2, 1.8, 12, null], "600 K": [0.18, 1.7, 12, null], "900 K": [0.16, 1.6, 12, null]}, "c": {"300 K": [0.18, 1.6, 9.7, null], "600 K": [0.16, 1.5, 9.4, null], "900 K": [0.14, 1.3, 8.8, null]}}, "undoped_seebeck_coefficient_microvolt_per_K": {"600 K": -654, "900 K": -411}, "undoped_seebeck_coefficient_with_scattering_by_density_of_states_microvolt_per_K": {"600 K": -956, "900 K": -631}, "undoped_seebeck_coefficient_by_axis_microvolt_per_K": {"a": {"600 K": -650, "900 K": -409}, "c": {"600 K": -664, "900 K": -416}}, "undoped_conductivity_over_relaxation_time_1e18_per_ohm_m_s": {"600 K": 5.9e-05, "900 K": 0.0048}, "undoped_conductivity_over_relaxation_time_by_axis_1e18_per_ohm_m_s": {"a": {"600 K": 6.2e-05, "900 K": 0.005}, "c": {"600 K": 5.4e-05, "900 K": 0.0043}}, "undoped_carriers_of_each_sign_per_cm3": {"600 K": 290000000000000.0, "900 K": 2.5e+16}, "fermi_level_above_the_conduction_band_bottom_eV": {"300 K": [0.0, 0.11, 0.42, null], "600 K": [-0.07, 0.09, 0.4, null], "900 K": [-0.16, 0.05, 0.38, null]}, "conductivity_mass_in_electron_masses": {"300 K": [0.15, 0.16, 0.25, null], "600 K": [0.16, 0.18, 0.25, null], "900 K": [0.18, 0.19, 0.26, null]}, "seebeck_mass_in_electron_masses": {"300 K": [0.14, 0.14, 0.18, null], "600 K": [0.14, 0.15, 0.21, null], "900 K": [0.15, 0.16, 0.24, null]}, "highest_power_factor_over_relaxation_time_1e10_W_per_m_K2_s": {"300 K": 1.4, "600 K": 5.4, "900 K": 14}, "doping_at_that_power_factor_per_cm3": {"300 K": 4e+18, "600 K": 2e+20, "900 K": 2e+20}, "seebeck_coefficient_at_that_power_factor_microvolt_per_K": {"300 K": -138, "600 K": -59, "900 K": -88}, "with_a_coefficient_of_at_least_100_microvolt_per_K": {"highest_power_factor_over_relaxation_time_1e10_W_per_m_K2_s": {"600 K": 3.9, "900 K": 8.7}, "doping_at_that_power_factor_per_cm3": {"600 K": 1e+19, "900 K": 8e+19}, "seebeck_coefficient_at_that_power_factor_microvolt_per_K": {"600 K": -134, "900 K": -100}}, "gap_of_these_bands_eV": 1.14}, "ground_state": {"method": "r²SCAN", "program": "dft", "energy_above_hull_meV_per_atom": 5, "magnetic_order": "none"}, "notes_on_the_results": {"notes": ["The bands are r²SCAN's, corrected by a fit to HSE06's own levels at 42 k-points. Near the edges the fit misses a point that is left out of it by about 6 meV, on average.", "The bands have a gap of 1.14 eV, against a gap of 0.40 eV in r²SCAN with spin–orbit coupling.", "Within 0.3 eV of their bottom, the conduction bands have minima at Γ (one valley).", "The undoped values hang on the gap, and the coefficient above all on the assumption that electrons and holes have the same relaxation time. At 600 and 900 K they hold only for a perfect crystal, since a real one's defects can outnumber so few carriers. At 600 K the coefficient can be tens of μV/K off, since the sums count no state over 18 kT from the Fermi level. At 300 K the gap is too wide for the sums to give them.", "A null Seebeck coefficient at one doping is where the Fermi level would lie over 0.5 eV beyond the gap, which wasn't calculated.", "The highest power factor is sought among the dopings of 10¹⁷ to 10²¹ per cm³ that give the coefficient the carriers' own sign, and leave the Fermi level within 0.5 eV of the gap. At 600 and 900 K it is still rising at one of those limits. At 600 and 900 K its coefficient is under 100 μV/K in size, so the carriers' own conduction of heat would leave a poor thermoelectric."]}, "run_times": {"this_property": ["r²SCAN+SOC single point with band energies, 4 runs (8 atoms, 5×5×5 k-mesh): from 14 s (bands at 27 k-points) to 27 s (bands at 86 k-points) on 16 vCPUs (AMD EPYC), summing to 78 s.", "r²SCAN+SOC single point with band energies, 3 runs (8 atoms, 5×5×5 k-mesh): from 27 s to 32 s (both of those: bands at 5 k-points) on 4 vCPUs (AMD EPYC), summing to 88 s.", "Gaussian-process model of a hybrid's correction to the bands, 3 runs: 1 to 2 s each on 4 vCPUs (AMD EPYC), summing to 4 s.", "HSE06+SOC single point with band energies, 2 runs (8 atoms, 16 k-points, light settings): 1.9 min (bands at 21 k-points) and 2.0 min (bands at 16 k-points) on 16 vCPUs (AMD EPYC).", "BoltzTraP2, band interpolation and Boltzmann transport (8 atoms, 10 bands, 146 irreducible k-points): 11 s on 4 vCPUs (AMD EPYC).", "BoltzTraP2, band interpolation and search for valleys (8 atoms, 10 bands, 146 irreducible k-points): 10 s on 4 vCPUs (AMD EPYC).", "Together these used 91 vCPU-minutes."]}}